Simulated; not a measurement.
{"material": "ZrNi on 6H-SiC(000-1)", "family": "contacts to silicon carbide", "design": {"semiconductor": "6H-SiC", "face": "(000-1)", "contact": "ZrNi"}, "name": "ZrNi on 6H-SiC(000-1)", "semiconductor": "6H-SiC", "semiconductor_face": "(000-1)", "contact": "ZrNi", "contact_structure": "relaxed from COD 2310219", "contact_space_group": "Cmcm", "spin": "none, so any magnetic order is left out", "terminating_element": null, "segregated_element": null, "method": "Periodic cells of alternating semiconductor and contact, each with two interfaces and its own orientation of the contact, which takes the strain. The learned potential PET-MAD chose each cell's endings and arrangement. Our DFT code then relaxed all but the semiconductor's middle in r²SCAN (PAW, 480 eV). A barrier joins r²SCAN's Fermi level to the bulk's HSE06 band edges through the electrostatic potential in that middle, with spin–orbit coupling in the valence edge. It is the named face's, and the interface energy is the mean of that face's and the opposite one's. The interface energy is against the bulk semiconductor and the strained contact, whose strain energy is the learned potential's, at the chemical potentials given, which are in the middle of any range that is left free, and against the pure element for any added atoms. That with no reservoir has each cell at the potentials that favour it least, of those that the two crystals allow. A relaxation has settled once its forces are under 0.12 eV/Å and the next step promises under 0.03 eV, or once they are under 0.35 eV/Å and two steps have gained under 0.03 eV.", "check_against_measurements": {"summary": "This method failed its comparison with measurements on such contacts. Against 8 published barriers of cleanly laid or reacted contacts on bare 6H-SiC, it was 0.39 eV off (root mean square), and 0.18 eV too high on average. Seven more, on oxygen-covered 3C-SiC, were 0.71 eV too low. Over all 15, the difference between two contacts was 0.51 eV off, which is worse than the 0.41 eV of predicting none, and had the right sign in only 12 of 23 pairs that differ by 0.2 eV or more. Most compounds, and interface energies, are unchecked. The calculated gaps are 0.11 to 0.14 eV under the measured ones in Hara's thesis (Kyoto University). So these values are this method's, and aren't known to be a real contact's.", "properties": {}}, "notes": ["on this polar face the barrier is rough, as the potential's slope in the semiconductor's middle is followed in a straight line to the face", "every interface is clean and at 0 K; the search lets the outer 3 to 4 Å of each crystal mix, which for a reactive metal can take up most or all of the contact, as that may be only 11 Å thick", "the search is short and can miss the lowest arrangement, and the barriers have no image lowering or band bending", "the k-mesh is shifted to leave out the zone's centre, so states at a band's very edge aren't sampled; a negative barrier means that the Fermi level lies in the band, and its size is rough", "VASP supplied the band edges' small steps from the k-mesh to the true extrema, and the spin–orbit shift", "the search could add or remove outer atoms, so the element that meets the contact needn't be the one that usually ends this face"], "caution": "Some of these results are doubtful; see the notes after them.", "electron_barrier_eV": 1.74, "hole_barrier_eV": 1.17, "hse06_band_gap_eV": 2.91, "interface_energy_J_per_m2": 1.21, "interface_energy_with_no_reservoir_J_per_m2": 1.53, "values_are": "means over the cells", "cells_without_a_result": 0, "barrier_standard_error_eV": 0.14, "barrier_standard_error_is": "from the 0.27 eV by which such a contact's cells usually scatter", "chemical_potentials_against_the_elements_eV": {"Si": -0.36, "C": -0.36, "Zr": -0.46, "Ni": -0.46}, "cells": [{"contact_face": "(110)", "contact_strains_percent": [1.6, 1.1], "area_angstrom2": 65.6, "formula": "C64Ni26Si69Zr27", "electron_barrier_eV": 1.8, "hole_barrier_eV": 1.11, "interface_energy_J_per_m2": 1.13, "rough_electron_barrier_at_the_opposite_face_eV": 0.78, "k_mesh": [6, 2, 1], "largest_force_eV_per_angstrom": 0.099, "relaxation_settled": true, "thickest_mixed_layer_angstrom": 0.7, "contact_atoms": 53, "contact_atoms_over_3.6_angstrom_from_the_semiconductors": 30, "structure_from_the_learned_potential": {"lattice_angstrom": [[4.615, 2.664, 0.0], [-6.153, 10.658, 0.0], [4.43, -3.937, 34.924]], "species": ["Ni", "Ni", "Ni", "Ni", "Ni", "Ni", "Zr", "Zr", "Zr", "Zr", "Si", "Zr", "Zr", "Ni", "Ni", "Si", "Si", "Si", "Si", "Si", "Si", "Si", "Si", "C", "C", "C", "C", "C", "C", "C", "C", "Si", "Si", "Si", "Si", "Si", "Si", "Si", "Si", "C", "C", "C", "C", "C", "C", "C", "C", "Si", "Si", "Si", "Si", "Si", "Si", "Si", "Si", "C", "C", "C", "C", "C", "C", "C", "C", "Si", "Si", "Si", "Si", "Si", "Si", "Si", "Si", "C", "C", "C", "C", "C", "C", "C", "C", "Si", "Si", "Si", "Si", "Si", "Si", "Si", "Si", "C", "C", "C", "C", "C", "C", "C", "C", "Si", "Si", "Si", "Si", "Si", "Si", "Si", "Si", "C", "C", "C", "C", "C", "C", "C", "C", "Si", "Si", "Si", "Si", "Si", "Si", "Si", "Si", "C", "C", "C", "C", "C", "C", "C", "C", "Si", "Si", "Si", "Si", "Si", "Si", "Si", "Si", "C", "C", "C", "C", "C", "C", "C", "C", "Si", "Si", "Si", "Si", "Zr", "Ni", "Zr", "Zr", "Ni", "Ni", "Ni", "Ni", "Ni", "Zr", "Zr", "Zr", "Zr", "Zr", "Zr", "Ni", "Ni", "Ni", "Ni", "Ni", "Ni", "Zr", "Zr", "Zr", "Zr", "Zr", "Zr", "Ni", "Ni", "Ni", "Ni", "Ni", "Ni", "Zr", "Zr", "Zr", "Zr", "Zr", "Zr"], "cartesian_positions_angstrom": [[0.256, 7.262, -14.82], [2.174, 1.264, -14.735], [-2.046, 8.202, -14.432], [-0.074, 4.798, -14.427], [-1.61, 10.872, -14.389], [2.454, 3.84, -14.391], [-5.959, 10.774, -13.536], [0.0, 9.112, -12.91], [1.732, 6.118, -12.905], [-1.44, 6.282, -12.585], [-3.596, 12.138, -12.632], [0.295, 3.263, -12.511], [-3.186, 9.286, -12.513], [-1.46, 11.422, -11.866], [3.004, 3.693, -11.867], [0.069, 7.147, -10.485], [-1.515, 4.415, -10.468], [-3.09, 7.14, -10.466], [1.538, 4.467, -10.345], [-1.517, 9.756, -10.348], [-4.698, 9.805, -10.325], [-0.012, 1.688, -10.326], [3.032, 1.752, -10.267], [-1.508, 6.235, -9.899], [-3.106, 8.907, -9.81], [0.007, 3.518, -9.81], [1.561, 6.24, -9.798], [0.029, 8.892, -9.797], [-1.572, 11.534, -9.674], [3.049, 3.532, -9.672], [-4.643, 11.532, -9.662], [-1.523, 6.228, -7.954], [1.552, 6.23, -7.892], [0.016, 8.889, -7.892], [-3.086, 8.892, -7.886], [0.003, 3.543, -7.886], [-1.548, 11.542, -7.81], [3.067, 3.549, -7.809], [-4.625, 11.541, -7.794], [0.004, 5.335, -7.305], [-1.534, 7.997, -7.304], [-3.057, 5.342, -7.295], [-1.537, 2.674, -7.257], [-4.608, 7.992, -7.256], [-3.082, 10.647, -7.221], [1.525, 2.667, -7.222], [-1.549, 13.317, -7.208], [-4.608, 7.988, -5.348], [-3.076, 10.649, -5.329], [-3.068, 5.333, -5.372], [-1.533, 7.99, -5.373], [-1.539, 2.674, -5.349], [-0.001, 5.335, -5.374], [-0.003, -0.002, -5.321], [1.531, 2.67, -5.33], [-1.535, 11.54, -4.717], [1.539, 0.889, -4.713], [0.004, 8.876, -4.738], [-3.07, 8.872, -4.725], [1.535, 6.222, -4.738], [-1.536, 6.219, -4.739], [3.073, 3.56, -4.718], [-0.004, 3.562, -4.725], [-1.538, 11.546, -2.831], [1.538, 0.888, -2.831], [0.0, 8.882, -2.831], [-3.077, 8.882, -2.831], [1.538, 6.217, -2.831], [-1.538, 6.217, -2.831], [3.077, 3.553, -2.831], [0.0, 3.553, -2.831], [-3.077, 12.434, -2.204], [0.0, 1.776, -2.204], [-1.538, 9.77, -2.204], [-4.615, 9.77, -2.204], [0.0, 7.105, -2.204], [-3.077, 7.105, -2.204], [1.538, 4.441, -2.204], [-1.538, 4.441, -2.204], [-3.077, 12.434, -0.317], [0.0, 1.776, -0.317], [-1.538, 9.77, -0.317], [-4.615, 9.77, -0.317], [0.0, 7.105, -0.317], [-3.077, 7.105, -0.317], [1.538, 4.441, -0.317], [-1.538, 4.441, -0.317], [-4.615, 7.993, 0.307], [-3.077, 10.658, 0.307], [-3.077, 5.329, 0.307], [-1.538, 7.993, 0.307], [-1.538, 2.664, 0.307], [0.0, 5.329, 0.307], [0.0, 0.0, 0.307], [1.538, 2.664, 0.307], [-4.615, 7.993, 2.2], [-3.077, 10.658, 2.2], [-3.077, 5.329, 2.2], [-1.538, 7.993, 2.2], [-1.538, 2.664, 2.2], [0.0, 5.329, 2.2], [0.0, 0.0, 2.2], [1.538, 2.664, 2.2], [-3.077, 12.434, 2.831], [0.0, 1.776, 2.831], [-1.538, 9.77, 2.831], [-4.615, 9.77, 2.831], [0.0, 7.105, 2.831], [-3.077, 7.105, 2.831], [1.538, 4.441, 2.831], [-1.538, 4.441, 2.831], [-3.071, 12.429, 4.732], [0.007, 1.768, 4.72], [-1.542, 9.779, 4.729], [-4.617, 9.776, 4.744], [-0.006, 7.1, 4.711], [-3.08, 7.112, 4.719], [1.547, 4.434, 4.704], [-1.547, 4.431, 4.707], [-1.538, 11.547, 5.382], [1.546, 0.9, 5.394], [-0.0, 8.879, 5.332], [-3.076, 8.888, 5.372], [1.526, 6.203, 5.331], [-1.545, 6.204, 5.328], [3.082, 3.545, 5.335], [0.003, 3.554, 5.301], [-0.0, 3.555, 7.171], [-1.535, 6.177, 7.206], [-0.006, 8.893, 7.214], [1.496, 6.144, 7.217], [3.104, 3.568, 7.229], [-3.09, 8.877, 7.278], [-1.517, 11.567, 7.306], [1.539, 0.916, 7.318], [1.536, 7.942, 7.803], [-1.534, 7.952, 7.796], [-1.522, 2.664, 7.784], [-4.608, 7.976, 7.885], [-0.045, 5.29, 7.89], [0.004, 0.023, 7.901], [1.534, 2.742, 7.874], [-3.068, 10.666, 7.933], [-1.251, 7.695, 9.631], [1.105, 7.983, 9.652], [1.468, 3.464, 9.699], [-2.937, 10.774, 9.863], [-1.473, 3.751, 9.718], [0.309, 5.675, 9.959], [-4.462, 7.87, 10.14], [-0.106, 0.463, 10.107], [2.3, 1.88, 11.087], [-2.246, 6.416, 11.146], [-2.024, 9.068, 11.16], [0.02, 2.859, 11.464], [-4.333, 10.041, 11.542], [0.102, 7.559, 12.163], [2.1, 4.404, 12.225], [-1.992, 11.361, 12.396], [-1.231, 4.711, 13.045], [-3.291, 8.047, 13.178], [0.762, 1.114, 13.203], [3.039, 2.454, 13.921], [1.123, 6.003, 14.048], [-1.024, 9.437, 13.872], [-3.44, 10.496, 14.492], [0.695, 3.428, 14.418], [-1.301, 6.925, 14.527], [-1.133, 11.888, 15.422], [3.024, 4.665, 15.388], [0.923, 8.258, 15.33], [1.733, 1.639, 16.24], [-0.312, 5.118, 16.163], [-2.354, 8.766, 16.163], [4.067, 2.965, 17.263], [1.953, 6.464, 16.968], [-0.079, 10.067, 16.992], [-2.461, 11.043, 17.611], [1.641, 3.927, 17.623], [-0.386, 7.506, 17.602], [-4.753, 9.558, 18.572], [-0.795, 2.682, 18.569], [-2.686, 6.171, 18.353], [2.385, 1.991, 19.285], [0.586, 5.626, 19.217], [-1.523, 9.282, 19.222]]}, "structure_relaxed_in_r2scan": {"lattice_angstrom": [[4.615, 2.664, 0.0], [-6.153, 10.658, 0.0], [4.524, -3.888, 34.901]], "species": ["Ni", "Ni", "Ni", "Ni", "Ni", "Ni", "Zr", "Zr", "Zr", "Zr", "Si", "Zr", "Zr", "Ni", "Ni", "Si", "Si", "Si", "Si", "Si", "Si", "Si", "Si", "C", "C", "C", "C", "C", "C", "C", "C", "Si", "Si", "Si", "Si", "Si", "Si", "Si", "Si", "C", "C", "C", "C", "C", "C", "C", "C", "Si", "Si", "Si", "Si", "Si", "Si", "Si", "Si", "C", "C", "C", "C", "C", "C", "C", "C", "Si", "Si", "Si", "Si", "Si", "Si", "Si", "Si", "C", "C", "C", "C", "C", "C", "C", "C", "Si", "Si", "Si", "Si", "Si", "Si", "Si", "Si", "C", "C", "C", "C", "C", "C", "C", "C", "Si", "Si", "Si", "Si", "Si", "Si", "Si", "Si", "C", "C", "C", "C", "C", "C", "C", "C", "Si", "Si", "Si", "Si", "Si", "Si", "Si", "Si", "C", "C", "C", "C", "C", "C", "C", "C", "Si", "Si", "Si", "Si", "Si", "Si", "Si", "Si", "C", "C", "C", "C", "C", "C", "C", "C", "Si", "Si", "Si", "Si", "Zr", "Ni", "Zr", "Zr", "Ni", "Ni", "Ni", "Ni", "Ni", "Zr", "Zr", "Zr", "Zr", "Zr", "Zr", "Ni", "Ni", "Ni", "Ni", "Ni", "Ni", "Zr", "Zr", "Zr", "Zr", "Zr", "Zr", "Ni", "Ni", "Ni", "Ni", "Ni", "Ni", "Zr", "Zr", "Zr", "Zr", "Zr", "Zr"], "cartesian_positions_angstrom": [[0.134, 7.184, -14.87], [2.094, 1.205, -14.674], [-2.161, 8.135, -14.44], [-0.188, 4.72, -14.448], [-1.664, 10.803, -14.494], [2.365, 3.809, -14.497], [-6.032, 10.728, -13.586], [0.024, 9.162, -13.11], [1.796, 6.092, -13.119], [-1.428, 6.279, -12.618], [-3.639, 12.114, -12.58], [0.303, 3.263, -12.524], [-3.179, 9.292, -12.523], [-1.447, 11.393, -11.92], [2.988, 3.716, -11.925], [0.096, 7.16, -10.511], [-1.529, 4.4, -10.504], [-3.107, 7.134, -10.504], [1.545, 4.503, -10.374], [-1.482, 9.746, -10.373], [-4.702, 9.798, -10.337], [-0.02, 1.689, -10.338], [3.034, 1.753, -10.279], [-1.504, 6.238, -9.917], [-3.092, 8.907, -9.822], [0.014, 3.528, -9.822], [1.561, 6.25, -9.752], [0.04, 8.886, -9.753], [-1.57, 11.532, -9.67], [3.048, 3.534, -9.67], [-4.646, 11.529, -9.662], [-1.522, 6.227, -7.966], [1.552, 6.235, -7.882], [0.022, 8.885, -7.882], [-3.08, 8.893, -7.898], [0.008, 3.545, -7.898], [-1.546, 11.54, -7.812], [3.068, 3.55, -7.812], [-4.629, 11.539, -7.799], [0.003, 5.334, -7.297], [-1.533, 7.994, -7.297], [-3.051, 5.345, -7.274], [-1.532, 2.675, -7.25], [-4.604, 7.994, -7.25], [-3.082, 10.647, -7.218], [1.526, 2.666, -7.218], [-1.55, 13.315, -7.199], [-4.606, 7.991, -5.351], [-3.077, 10.648, -5.333], [-3.064, 5.336, -5.369], [-1.535, 7.989, -5.376], [-1.536, 2.673, -5.351], [-0.002, 5.334, -5.376], [-0.005, -0.002, -5.322], [1.53, 2.67, -5.333], [-1.535, 11.54, -4.715], [1.539, 0.889, -4.711], [0.003, 8.878, -4.736], [-3.07, 8.874, -4.721], [1.536, 6.222, -4.736], [-1.533, 6.22, -4.733], [3.073, 3.559, -4.715], [-0.004, 3.563, -4.721], [-1.538, 11.546, -2.831], [1.538, 0.888, -2.831], [0.0, 8.882, -2.831], [-3.077, 8.882, -2.831], [1.538, 6.217, -2.831], [-1.538, 6.217, -2.831], [3.077, 3.553, -2.831], [0.0, 3.553, -2.831], [-3.077, 12.434, -2.204], [0.0, 1.776, -2.204], [-1.538, 9.77, -2.204], [-4.615, 9.77, -2.204], [0.0, 7.105, -2.204], [-3.077, 7.105, -2.204], [1.538, 4.441, -2.204], [-1.538, 4.441, -2.204], [-3.077, 12.434, -0.317], [0.0, 1.776, -0.317], [-1.538, 9.77, -0.317], [-4.615, 9.77, -0.317], [0.0, 7.105, -0.317], [-3.077, 7.105, -0.317], [1.538, 4.441, -0.317], [-1.538, 4.441, -0.317], [-4.615, 7.993, 0.307], [-3.077, 10.658, 0.307], [-3.077, 5.329, 0.307], [-1.538, 7.993, 0.307], [-1.538, 2.664, 0.307], [0.0, 5.329, 0.307], [0.0, 0.0, 0.307], [1.538, 2.664, 0.307], [-4.615, 7.993, 2.2], [-3.077, 10.658, 2.2], [-3.077, 5.329, 2.2], [-1.538, 7.993, 2.2], [-1.538, 2.664, 2.2], [0.0, 5.329, 2.2], [0.0, 0.0, 2.2], [1.538, 2.664, 2.2], [-3.077, 12.434, 2.831], [0.0, 1.776, 2.831], [-1.538, 9.77, 2.831], [-4.615, 9.77, 2.831], [0.0, 7.105, 2.831], [-3.077, 7.105, 2.831], [1.538, 4.441, 2.831], [-1.538, 4.441, 2.831], [-3.072, 12.435, 4.737], [0.008, 1.776, 4.726], [-1.542, 9.783, 4.733], [-4.616, 9.781, 4.752], [-0.005, 7.105, 4.713], [-3.078, 7.115, 4.724], [1.545, 4.438, 4.708], [-1.542, 4.439, 4.708], [-1.538, 11.553, 5.381], [1.546, 0.906, 5.393], [-0.003, 8.885, 5.328], [-3.072, 8.891, 5.373], [1.531, 6.213, 5.318], [-1.543, 6.211, 5.326], [3.082, 3.552, 5.336], [0.004, 3.561, 5.308], [-0.0, 3.586, 7.185], [-1.527, 6.188, 7.212], [-0.004, 8.9, 7.21], [1.505, 6.175, 7.203], [3.104, 3.576, 7.234], [-3.084, 8.882, 7.287], [-1.514, 11.573, 7.312], [1.536, 0.928, 7.325], [1.533, 7.968, 7.796], [-1.522, 7.958, 7.818], [-1.518, 2.678, 7.771], [-4.604, 7.982, 7.892], [-0.021, 5.321, 7.863], [0.004, 0.032, 7.907], [1.53, 2.758, 7.879], [-3.069, 10.671, 7.927], [-1.25, 7.666, 9.648], [1.153, 7.995, 9.648], [1.466, 3.46, 9.694], [-2.933, 10.735, 9.84], [-1.594, 3.515, 9.784], [0.238, 5.607, 9.967], [-4.444, 7.848, 10.147], [-0.115, 0.43, 10.128], [2.235, 1.794, 11.077], [-2.247, 6.405, 11.204], [-2.027, 9.062, 11.166], [0.002, 2.84, 11.496], [-4.337, 9.998, 11.57], [0.118, 7.543, 12.118], [2.125, 4.272, 12.242], [-2.007, 11.355, 12.364], [-1.202, 4.679, 13.044], [-3.284, 8.045, 13.145], [0.801, 1.102, 13.194], [3.062, 2.438, 13.952], [1.109, 5.975, 13.984], [-1.027, 9.419, 13.843], [-3.416, 10.48, 14.49], [0.706, 3.422, 14.438], [-1.309, 6.894, 14.434], [-1.106, 11.834, 15.365], [3.025, 4.689, 15.35], [0.929, 8.236, 15.282], [1.726, 1.62, 16.182], [-0.334, 5.152, 16.127], [-2.337, 8.697, 16.126], [4.035, 2.933, 17.152], [1.94, 6.468, 16.947], [-0.096, 10.016, 16.958], [-2.504, 11.0, 17.529], [1.602, 3.897, 17.543], [-0.407, 7.479, 17.614], [-4.805, 9.546, 18.476], [-0.814, 2.625, 18.489], [-2.762, 6.118, 18.333], [2.4, 1.991, 19.221], [0.554, 5.572, 19.19], [-1.574, 9.258, 19.187]]}}, {"contact_face": "(130)", "contact_strains_percent": [0.8, 0.5], "area_angstrom2": 57.4, "formula": "C56Ni22Si63Zr24", "electron_barrier_eV": 1.79, "hole_barrier_eV": 1.12, "interface_energy_J_per_m2": 1.23, "rough_electron_barrier_at_the_opposite_face_eV": 0.79, "k_mesh": [4, 4, 1], "largest_force_eV_per_angstrom": 0.093, "relaxation_settled": true, "thickest_mixed_layer_angstrom": 1.9, "contact_atoms": 46, "contact_atoms_over_3.6_angstrom_from_the_semiconductors": 25, "structure_from_the_learned_potential": {"lattice_angstrom": [[6.153, 5.329, 0.0], [-7.692, 2.664, 0.0], [-1.817, 1.194, 35.76]], "species": ["Zr", "Zr", "Zr", "Zr", "Ni", "Ni", "Si", "Ni", "Ni", "Zr", "Zr", "Zr", "Ni", "Si", "Si", "Si", "Si", "Si", "Si", "Si", "C", "C", "C", "C", "C", "C", "C", "Si", "Si", "Si", "Si", "Si", "Si", "Si", "C", "C", "C", "C", "C", "C", "C", "Si", "Si", "Si", "Si", "Si", "Si", "Si", "C", "C", "C", "C", "C", "C", "C", "Si", "Si", "Si", "Si", "Si", "Si", "Si", "C", "C", "C", "C", "C", "C", "C", "Si", "Si", "Si", "Si", "Si", "Si", "Si", "C", "C", "C", "C", "C", "C", "C", "Si", "Si", "Si", "Si", "Si", "Si", "Si", "C", "C", "C", "C", "C", "C", "C", "Si", "Si", "Si", "Si", "Si", "Si", "Si", "C", "C", "C", "C", "C", "C", "C", "Si", "Si", "Si", "Si", "Si", "Si", "Si", "C", "C", "C", "C", "C", "C", "C", "Si", "Si", "Si", "Si", "Si", "Zr", "Zr", "Ni", "Ni", "Zr", "Zr", "Zr", "Si", "Zr", "Ni", "Ni", "Zr", "Zr", "Zr", "Ni", "Ni", "Ni", "Ni", "Ni", "Zr", "Zr", "Zr", "Zr", "Ni", "Ni", "Ni", "Ni", "Zr", "Zr", "Zr", "Zr", "Ni", "Ni", "Ni", "Ni"], "cartesian_positions_angstrom": [[0.336, 4.981, -14.916], [-2.55, 2.668, -14.89], [-2.794, 5.97, -14.608], [-5.981, 3.249, -14.441], [2.966, 5.39, -14.318], [0.142, 2.59, -13.83], [-1.388, 4.237, -12.787], [-3.769, 3.796, -12.692], [-1.074, 6.689, -12.653], [2.564, 3.426, -12.611], [-1.382, 0.878, -12.536], [1.544, 6.45, -12.44], [-6.224, 3.591, -11.91], [4.625, 4.392, -10.459], [-1.524, 4.424, -10.41], [-4.582, 4.357, -10.41], [-3.04, 1.818, -10.386], [1.505, 4.483, -10.375], [-0.112, 7.123, -10.369], [0.07, 1.834, -10.341], [3.063, 3.525, -9.841], [-1.497, 0.882, -9.826], [1.516, 6.27, -9.803], [-1.575, 6.18, -9.731], [-3.041, 3.557, -9.722], [0.002, 3.581, -9.725], [-6.142, 3.547, -9.69], [3.071, 3.544, -7.909], [-1.525, 0.885, -7.9], [1.532, 6.237, -7.891], [-1.55, 6.21, -7.851], [-3.068, 3.556, -7.846], [0.0, 3.562, -7.847], [-6.149, 3.555, -7.834], [3.077, 5.329, -7.299], [-1.541, 7.991, -7.25], [-1.533, 2.656, -7.25], [1.543, 2.672, -7.249], [0.003, 5.339, -7.249], [-3.089, 5.332, -7.246], [-4.608, 2.666, -7.241], [-4.612, 2.662, -5.344], [-3.081, 5.332, -5.348], [-1.536, 2.66, -5.349], [0.003, 5.333, -5.349], [-0.003, 0.002, -5.348], [1.544, 2.67, -5.348], [3.078, 5.33, -5.37], [-6.153, 3.554, -4.724], [3.078, 3.559, -4.724], [-3.075, 3.553, -4.723], [-1.539, 6.218, -4.724], [-1.542, 0.886, -4.725], [0.001, 3.553, -4.724], [1.543, 6.214, -4.725], [-6.153, 3.553, -2.831], [3.077, 3.553, -2.831], [-3.077, 3.553, -2.831], [-1.538, 6.217, -2.831], [-1.538, 0.888, -2.831], [0.0, 3.553, -2.831], [1.538, 6.217, -2.831], [0.0, 1.776, -2.204], [1.538, 4.441, -2.204], [-4.615, 4.441, -2.204], [4.615, 4.441, -2.204], [-3.077, 1.776, -2.204], [-1.538, 4.441, -2.204], [0.0, 7.105, -2.204], [0.0, 1.776, -0.317], [1.538, 4.441, -0.317], [-4.615, 4.441, -0.317], [4.615, 4.441, -0.317], [-3.077, 1.776, -0.317], [-1.538, 4.441, -0.317], [0.0, 7.105, -0.317], [-4.615, 2.664, 0.307], [-3.077, 5.329, 0.307], [-1.538, 2.664, 0.307], [0.0, 5.329, 0.307], [0.0, 0.0, 0.307], [1.538, 2.664, 0.307], [3.077, 5.329, 0.307], [-4.615, 2.664, 2.2], [-3.077, 5.329, 2.2], [-1.538, 2.664, 2.2], [0.0, 5.329, 2.2], [0.0, 0.0, 2.2], [1.538, 2.664, 2.2], [3.077, 5.329, 2.2], [0.0, 1.776, 2.831], [1.538, 4.441, 2.831], [-4.615, 4.441, 2.831], [4.615, 4.441, 2.831], [-3.077, 1.776, 2.831], [-1.538, 4.441, 2.831], [0.0, 7.105, 2.831], [0.003, 1.769, 4.724], [1.542, 4.437, 4.726], [-4.618, 4.442, 4.725], [4.606, 4.43, 4.719], [-3.084, 1.777, 4.718], [-1.532, 4.436, 4.72], [-0.0, 7.113, 4.724], [-6.147, 3.558, 5.357], [3.074, 3.547, 5.374], [-3.075, 3.556, 5.346], [-1.541, 6.215, 5.339], [-1.55, 0.876, 5.334], [0.006, 3.545, 5.342], [1.534, 6.218, 5.351], [-1.556, 0.861, 7.212], [-1.537, 6.226, 7.22], [0.042, 3.521, 7.235], [-3.092, 3.544, 7.238], [1.528, 6.248, 7.246], [3.036, 3.528, 7.294], [-6.116, 3.59, 7.279], [-1.536, 2.642, 7.78], [0.01, 0.012, 7.791], [-0.015, 5.316, 7.822], [-3.059, 5.339, 7.867], [3.044, 5.317, 7.871], [-4.599, 2.662, 7.893], [1.526, 2.67, 7.95], [-1.4, 2.511, 9.628], [0.17, 0.34, 9.633], [-0.009, 5.189, 9.687], [2.743, 5.289, 9.75], [-2.915, 5.267, 9.754], [-4.369, 2.861, 10.168], [1.29, 2.756, 10.42], [-1.355, 6.509, 10.958], [3.641, 3.651, 11.343], [-1.654, 0.743, 11.663], [-1.512, 3.982, 11.832], [1.227, 5.873, 12.005], [-6.559, 3.015, 12.03], [-4.478, 4.43, 13.084], [-3.03, 2.073, 13.43], [0.456, 4.236, 13.701], [-1.458, 6.437, 13.841], [-0.089, 1.798, 14.188], [3.019, 4.693, 14.353], [-1.955, 3.939, 14.548], [1.104, 6.556, 14.606], [-4.359, 3.431, 15.259], [1.89, 2.694, 15.665], [5.102, 5.199, 15.822], [-2.786, 1.891, 16.276], [0.16, 4.644, 16.221], [-3.162, 5.364, 16.545], [-6.311, 2.68, 16.673], [-0.325, 2.116, 16.923], [2.831, 4.713, 17.069], [-4.177, 3.414, 18.133], [-1.095, 6.043, 18.2], [4.889, 5.536, 18.571], [1.654, 2.776, 18.507], [-1.64, 3.558, 18.961], [1.496, 6.233, 18.902], [-6.413, 2.873, 19.492], [-3.505, 5.729, 19.16], [-2.646, 1.728, 20.536], [0.438, 4.297, 20.452]]}, "structure_relaxed_in_r2scan": {"lattice_angstrom": [[6.153, 5.329, 0.0], [-7.692, 2.664, 0.0], [-1.891, 1.256, 35.72]], "species": ["Zr", "Zr", "Zr", "Zr", "Ni", "Ni", "Si", "Ni", "Ni", "Zr", "Zr", "Zr", "Ni", "Si", "Si", "Si", "Si", "Si", "Si", "Si", "C", "C", "C", "C", "C", "C", "C", "Si", "Si", "Si", "Si", "Si", "Si", "Si", "C", "C", "C", "C", "C", "C", "C", "Si", "Si", "Si", "Si", "Si", "Si", "Si", "C", "C", "C", "C", "C", "C", "C", "Si", "Si", "Si", "Si", "Si", "Si", "Si", "C", "C", "C", "C", "C", "C", "C", "Si", "Si", "Si", "Si", "Si", "Si", "Si", "C", "C", "C", "C", "C", "C", "C", "Si", "Si", "Si", "Si", "Si", "Si", "Si", "C", "C", "C", "C", "C", "C", "C", "Si", "Si", "Si", "Si", "Si", "Si", "Si", "C", "C", "C", "C", "C", "C", "C", "Si", "Si", "Si", "Si", "Si", "Si", "Si", "C", "C", "C", "C", "C", "C", "C", "Si", "Si", "Si", "Si", "Si", "Zr", "Zr", "Ni", "Ni", "Zr", "Zr", "Zr", "Si", "Zr", "Ni", "Ni", "Zr", "Zr", "Zr", "Ni", "Ni", "Ni", "Ni", "Ni", "Zr", "Zr", "Zr", "Zr", "Ni", "Ni", "Ni", "Ni", "Zr", "Zr", "Zr", "Zr", "Ni", "Ni", "Ni", "Ni"], "cartesian_positions_angstrom": [[0.362, 4.973, -14.924], [-2.526, 2.64, -14.884], [-2.817, 5.946, -14.595], [-5.928, 3.248, -14.447], [2.996, 5.357, -14.329], [0.117, 2.588, -13.857], [-1.37, 4.274, -12.783], [-3.79, 3.842, -12.764], [-1.001, 6.751, -12.78], [2.451, 3.417, -12.651], [-1.414, 0.883, -12.525], [1.549, 6.445, -12.417], [-6.213, 3.595, -11.926], [4.608, 4.392, -10.477], [-1.521, 4.423, -10.411], [-4.576, 4.36, -10.421], [-3.042, 1.81, -10.374], [1.511, 4.485, -10.364], [-0.131, 7.127, -10.386], [0.092, 1.842, -10.342], [3.063, 3.522, -9.824], [-1.492, 0.888, -9.83], [1.508, 6.275, -9.802], [-1.588, 6.183, -9.739], [-3.04, 3.551, -9.721], [0.005, 3.585, -9.712], [-6.136, 3.544, -9.686], [3.072, 3.536, -7.9], [-1.523, 0.884, -7.902], [1.526, 6.238, -7.889], [-1.556, 6.209, -7.86], [-3.069, 3.554, -7.848], [-0.0, 3.561, -7.843], [-6.147, 3.551, -7.831], [3.074, 5.328, -7.301], [-1.542, 7.989, -7.248], [-1.534, 2.654, -7.246], [1.54, 2.668, -7.24], [-0.001, 5.34, -7.246], [-3.088, 5.328, -7.239], [-4.608, 2.665, -7.234], [-4.613, 2.661, -5.343], [-3.082, 5.33, -5.346], [-1.538, 2.658, -5.349], [0.0, 5.333, -5.349], [-0.005, -0.001, -5.35], [1.542, 2.668, -5.346], [3.076, 5.328, -5.372], [-6.154, 3.552, -4.723], [3.077, 3.558, -4.724], [-3.075, 3.552, -4.722], [-1.54, 6.217, -4.723], [-1.542, 0.884, -4.727], [-0.0, 3.553, -4.724], [1.542, 6.214, -4.726], [-6.153, 3.553, -2.831], [3.077, 3.553, -2.831], [-3.077, 3.553, -2.831], [-1.538, 6.217, -2.831], [-1.538, 0.888, -2.831], [0.0, 3.553, -2.831], [1.538, 6.217, -2.831], [0.0, 1.776, -2.204], [1.538, 4.441, -2.204], [-4.615, 4.441, -2.204], [4.615, 4.441, -2.204], [-3.077, 1.776, -2.204], [-1.538, 4.441, -2.204], [0.0, 7.105, -2.204], [0.0, 1.776, -0.317], [1.538, 4.441, -0.317], [-4.615, 4.441, -0.317], [4.615, 4.441, -0.317], [-3.077, 1.776, -0.317], [-1.538, 4.441, -0.317], [0.0, 7.105, -0.317], [-4.615, 2.664, 0.307], [-3.077, 5.329, 0.307], [-1.538, 2.664, 0.307], [0.0, 5.329, 0.307], [0.0, 0.0, 0.307], [1.538, 2.664, 0.307], [3.077, 5.329, 0.307], [-4.615, 2.664, 2.2], [-3.077, 5.329, 2.2], [-1.538, 2.664, 2.2], [0.0, 5.329, 2.2], [0.0, 0.0, 2.2], [1.538, 2.664, 2.2], [3.077, 5.329, 2.2], [0.0, 1.776, 2.831], [1.538, 4.441, 2.831], [-4.615, 4.441, 2.831], [4.615, 4.441, 2.831], [-3.077, 1.776, 2.831], [-1.538, 4.441, 2.831], [0.0, 7.105, 2.831], [0.004, 1.77, 4.723], [1.542, 4.435, 4.728], [-4.616, 4.442, 4.726], [4.608, 4.43, 4.724], [-3.083, 1.776, 4.72], [-1.534, 4.438, 4.724], [0.0, 7.112, 4.727], [-6.147, 3.559, 5.351], [3.077, 3.546, 5.373], [-3.076, 3.554, 5.346], [-1.539, 6.216, 5.343], [-1.549, 0.877, 5.331], [0.004, 3.546, 5.337], [1.534, 6.214, 5.347], [-1.553, 0.865, 7.208], [-1.534, 6.224, 7.229], [0.036, 3.526, 7.228], [-3.088, 3.541, 7.24], [1.528, 6.238, 7.242], [3.044, 3.532, 7.298], [-6.123, 3.59, 7.268], [-1.533, 2.64, 7.79], [0.008, 0.015, 7.794], [-0.012, 5.314, 7.829], [-3.058, 5.331, 7.879], [3.051, 5.321, 7.873], [-4.608, 2.658, 7.881], [1.526, 2.673, 7.944], [-1.394, 2.501, 9.629], [0.175, 0.352, 9.62], [-0.005, 5.198, 9.688], [2.819, 5.311, 9.744], [-2.905, 5.267, 9.763], [-4.4, 2.879, 10.136], [1.306, 2.773, 10.455], [-1.329, 6.53, 10.948], [3.686, 3.694, 11.344], [-1.623, 0.782, 11.661], [-1.49, 3.971, 11.826], [1.244, 5.88, 11.967], [-6.57, 2.994, 12.031], [-4.487, 4.389, 12.998], [-3.037, 2.058, 13.449], [0.482, 4.234, 13.675], [-1.414, 6.413, 13.841], [-0.036, 1.802, 14.152], [3.033, 4.67, 14.314], [-1.896, 3.913, 14.531], [1.111, 6.541, 14.628], [-4.324, 3.452, 15.179], [1.897, 2.686, 15.714], [5.095, 5.201, 15.795], [-2.775, 1.894, 16.256], [0.149, 4.642, 16.215], [-3.173, 5.393, 16.522], [-6.29, 2.695, 16.611], [-0.34, 2.12, 16.925], [2.814, 4.745, 17.039], [-4.212, 3.476, 18.062], [-1.118, 6.051, 18.189], [4.886, 5.527, 18.525], [1.618, 2.818, 18.485], [-1.705, 3.559, 18.932], [1.521, 6.321, 18.864], [-6.431, 2.911, 19.415], [-3.546, 5.761, 19.15], [-2.654, 1.724, 20.562], [0.36, 4.347, 20.375]]}}, {"contact_face": "(111)", "contact_strains_percent": [6.2, 0.6], "area_angstrom2": 57.4, "formula": "C57Ni23Si61Zr24", "electron_barrier_eV": 1.8, "hole_barrier_eV": 1.11, "interface_energy_J_per_m2": 1.03, "rough_electron_barrier_at_the_opposite_face_eV": 0.82, "k_mesh": [6, 4, 1], "largest_force_eV_per_angstrom": 0.039, "relaxation_settled": true, "thickest_mixed_layer_angstrom": 0.4, "contact_atoms": 47, "contact_atoms_over_3.6_angstrom_from_the_semiconductors": 31, "structure_from_the_learned_potential": {"lattice_angstrom": [[4.615, 2.664, 0.0], [-7.692, 7.993, 0.0], [2.237, -0.174, 35.677]], "species": ["Ni", "Ni", "Zr", "Zr", "Ni", "Zr", "Zr", "Ni", "Zr", "Zr", "Ni", "Zr", "Ni", "Zr", "C", "Ni", "Si", "Si", "Si", "Si", "Si", "Si", "Si", "C", "C", "C", "C", "C", "C", "C", "Si", "Si", "Si", "Si", "Si", "Si", "Si", "C", "C", "C", "C", "C", "C", "C", "Si", "Si", "Si", "Si", "Si", "Si", "Si", "C", "C", "C", "C", "C", "C", "C", "Si", "Si", "Si", "Si", "Si", "Si", "Si", "C", "C", "C", "C", "C", "C", "C", "Si", "Si", "Si", "Si", "Si", "Si", "Si", "C", "C", "C", "C", "C", "C", "C", "Si", "Si", "Si", "Si", "Si", "Si", "Si", "C", "C", "C", "C", "C", "C", "C", "Si", "Si", "Si", "Si", "Si", "Si", "Si", "C", "C", "C", "C", "C", "C", "C", "Si", "Si", "Si", "Si", "Si", "Si", "Si", "C", "C", "C", "C", "C", "C", "C", "Si", "Si", "Si", "Si", "Si", "Zr", "Zr", "Ni", "Ni", "Ni", "Ni", "Zr", "Zr", "Ni", "Ni", "Zr", "Zr", "Zr", "Zr", "Ni", "Ni", "Ni", "Ni", "Zr", "Zr", "Zr", "Zr", "Ni", "Ni", "Ni", "Ni", "Zr", "Zr", "Zr", "Zr", "Ni", "Ni"], "cartesian_positions_angstrom": [[-3.195, 8.132, -15.343], [0.721, 4.208, -15.127], [-1.884, 3.31, -15.226], [-5.715, 7.199, -15.128], [0.192, 1.72, -14.644], [2.923, 2.5, -14.552], [-0.922, 6.481, -14.517], [-3.504, 5.746, -14.365], [-3.299, 8.17, -12.838], [0.071, 3.687, -12.626], [-5.355, 6.1, -12.577], [1.072, 0.656, -12.559], [2.914, 4.204, -12.526], [-3.151, 3.977, -12.464], [3.116, 2.054, -12.355], [-1.433, 6.248, -11.937], [3.087, 1.825, -10.486], [1.633, 4.487, -10.443], [-6.12, 6.986, -10.447], [-0.058, 1.801, -10.408], [-1.497, 4.505, -10.34], [-3.086, 7.018, -10.327], [-0.063, 7.152, -10.304], [-6.155, 8.858, -9.891], [0.048, 3.589, -9.825], [-3.104, 8.849, -9.819], [-3.069, 3.6, -9.801], [3.081, 3.548, -9.717], [-4.623, 6.211, -9.657], [-1.537, 6.225, -9.641], [-6.159, 8.87, -7.941], [-3.087, 8.873, -7.896], [0.02, 3.563, -7.898], [-3.073, 3.57, -7.878], [3.079, 3.549, -7.858], [-4.624, 6.221, -7.8], [-1.538, 6.224, -7.794], [1.535, 2.65, -7.281], [-7.684, 7.987, -7.278], [-1.529, 2.677, -7.278], [-4.627, 8.01, -7.257], [0.018, 5.328, -7.251], [-1.556, 8.002, -7.222], [-3.079, 5.326, -7.218], [-4.62, 8.005, -5.352], [-3.077, 5.325, -5.33], [-1.547, 7.999, -5.333], [-1.533, 2.669, -5.362], [0.011, 5.325, -5.346], [0.006, -0.001, -5.365], [1.536, 2.657, -5.366], [1.535, 0.889, -4.724], [-4.617, 6.223, -4.72], [-3.083, 8.887, -4.719], [-3.071, 3.549, -4.718], [-1.533, 6.216, -4.72], [3.077, 3.552, -4.74], [0.004, 3.55, -4.727], [1.538, 0.888, -2.831], [-4.615, 6.217, -2.831], [-3.077, 8.882, -2.831], [-3.077, 3.553, -2.831], [-1.538, 6.217, -2.831], [3.077, 3.553, -2.831], [0.0, 3.553, -2.831], [0.0, 1.776, -2.204], [-6.153, 7.105, -2.204], [-4.615, 9.77, -2.204], [0.0, 7.105, -2.204], [-3.077, 7.105, -2.204], [1.538, 4.441, -2.204], [-1.538, 4.441, -2.204], [0.0, 1.776, -0.317], [-6.153, 7.105, -0.317], [-4.615, 9.77, -0.317], [0.0, 7.105, -0.317], [-3.077, 7.105, -0.317], [1.538, 4.441, -0.317], [-1.538, 4.441, -0.317], [-4.615, 7.993, 0.307], [-3.077, 5.329, 0.307], [-1.538, 7.993, 0.307], [-1.538, 2.664, 0.307], [0.0, 5.329, 0.307], [0.0, 0.0, 0.307], [1.538, 2.664, 0.307], [-4.615, 7.993, 2.2], [-3.077, 5.329, 2.2], [-1.538, 7.993, 2.2], [-1.538, 2.664, 2.2], [0.0, 5.329, 2.2], [0.0, 0.0, 2.2], [1.538, 2.664, 2.2], [0.0, 1.776, 2.831], [-6.153, 7.105, 2.831], [-4.615, 9.77, 2.831], [0.0, 7.105, 2.831], [-3.077, 7.105, 2.831], [1.538, 4.441, 2.831], [-1.538, 4.441, 2.831], [0.0, 1.778, 4.722], [-6.161, 7.104, 4.716], [-4.617, 9.765, 4.726], [0.0, 7.094, 4.718], [-3.07, 7.107, 4.72], [1.543, 4.441, 4.722], [-1.542, 4.44, 4.724], [1.532, 0.883, 5.357], [-4.614, 6.214, 5.311], [-3.08, 8.882, 5.361], [-3.078, 3.547, 5.362], [-1.536, 6.212, 5.358], [3.082, 3.549, 5.353], [0.002, 3.56, 5.339], [-4.618, 6.206, 7.174], [0.006, 3.604, 7.225], [3.113, 3.535, 7.248], [-6.189, 8.854, 7.255], [-1.517, 6.199, 7.267], [-3.082, 8.9, 7.268], [-3.101, 3.536, 7.271], [1.537, 2.666, 7.811], [-1.537, 7.998, 7.822], [-1.515, 2.67, 7.823], [-3.086, 5.333, 7.828], [-4.629, 7.965, 7.827], [0.0, 5.33, 7.941], [-3.083, 10.647, 7.939], [1.416, 2.704, 9.662], [-1.289, 2.728, 9.675], [-1.261, 7.957, 9.692], [-3.389, 5.344, 9.695], [-4.617, 7.766, 9.693], [-3.134, 10.614, 10.279], [-0.074, 5.462, 10.31], [-5.231, 9.353, 11.182], [-2.394, 4.007, 11.181], [2.332, 4.095, 11.182], [-5.806, 6.786, 11.432], [-2.954, 7.24, 11.692], [0.159, 2.728, 11.964], [0.91, 5.258, 12.998], [-3.162, 9.411, 13.062], [-5.706, 8.364, 13.576], [-1.762, 4.604, 13.563], [-0.499, 7.778, 13.696], [3.002, 3.561, 13.794], [-3.109, 6.876, 14.2], [0.527, 2.841, 14.362], [-1.55, 3.09, 15.738], [-5.222, 7.099, 15.735], [-3.244, 8.942, 15.703], [0.494, 5.041, 15.726], [-3.129, 5.443, 16.37], [0.576, 1.356, 16.4], [2.544, 3.226, 16.308], [-1.135, 7.258, 16.276], [0.536, 3.526, 17.928], [-3.141, 7.531, 18.012], [-5.759, 6.685, 18.189], [-2.021, 2.597, 18.226], [-0.897, 5.851, 18.688], [3.024, 1.942, 18.566], [0.43, 1.059, 18.917], [-3.497, 4.99, 18.854]]}, "structure_relaxed_in_r2scan": {"lattice_angstrom": [[4.615, 2.664, 0.0], [-7.692, 7.993, 0.0], [2.188, -0.3, 35.66]], "species": ["Ni", "Ni", "Zr", "Zr", "Ni", "Zr", "Zr", "Ni", "Zr", "Zr", "Ni", "Zr", "Ni", "Zr", "C", "Ni", "Si", "Si", "Si", "Si", "Si", "Si", "Si", "C", "C", "C", "C", "C", "C", "C", "Si", "Si", "Si", "Si", "Si", "Si", "Si", "C", "C", "C", "C", "C", "C", "C", "Si", "Si", "Si", "Si", "Si", "Si", "Si", "C", "C", "C", "C", "C", "C", "C", "Si", "Si", "Si", "Si", "Si", "Si", "Si", "C", "C", "C", "C", "C", "C", "C", "Si", "Si", "Si", "Si", "Si", "Si", "Si", "C", "C", "C", "C", "C", "C", "C", "Si", "Si", "Si", "Si", "Si", "Si", "Si", "C", "C", "C", "C", "C", "C", "C", "Si", "Si", "Si", "Si", "Si", "Si", "Si", "C", "C", "C", "C", "C", "C", "C", "Si", "Si", "Si", "Si", "Si", "Si", "Si", "C", "C", "C", "C", "C", "C", "C", "Si", "Si", "Si", "Si", "Si", "Zr", "Zr", "Ni", "Ni", "Ni", "Ni", "Zr", "Zr", "Ni", "Ni", "Zr", "Zr", "Zr", "Zr", "Ni", "Ni", "Ni", "Ni", "Zr", "Zr", "Zr", "Zr", "Ni", "Ni", "Ni", "Ni", "Zr", "Zr", "Zr", "Zr", "Ni", "Ni"], "cartesian_positions_angstrom": [[-3.199, 8.131, -15.365], [0.705, 4.206, -15.15], [-1.885, 3.297, -15.197], [-5.706, 7.201, -15.076], [0.175, 1.72, -14.672], [2.901, 2.468, -14.548], [-0.956, 6.45, -14.523], [-3.534, 5.694, -14.432], [-3.302, 8.171, -12.872], [0.042, 3.692, -12.672], [-5.32, 6.053, -12.538], [1.024, 0.616, -12.6], [2.869, 4.181, -12.571], [-3.187, 4.0, -12.485], [3.23, 2.08, -12.357], [-1.447, 6.244, -11.99], [3.112, 1.828, -10.488], [1.632, 4.485, -10.468], [-6.105, 6.988, -10.434], [-0.047, 1.8, -10.424], [-1.501, 4.494, -10.366], [-3.078, 7.018, -10.348], [-0.077, 7.149, -10.308], [-6.146, 8.862, -9.893], [0.05, 3.586, -9.829], [-3.089, 8.853, -9.799], [-3.072, 3.594, -9.807], [3.086, 3.552, -9.725], [-4.608, 6.204, -9.647], [-1.538, 6.215, -9.633], [-6.156, 8.87, -7.94], [-3.086, 8.872, -7.891], [0.02, 3.564, -7.902], [-3.075, 3.571, -7.884], [3.079, 3.553, -7.868], [-4.621, 6.219, -7.799], [-1.538, 6.219, -7.79], [1.537, 2.652, -7.28], [-7.684, 7.99, -7.275], [-1.53, 2.679, -7.278], [-4.626, 8.006, -7.249], [0.019, 5.328, -7.246], [-1.553, 8.0, -7.216], [-3.078, 5.324, -7.211], [-4.621, 8.004, -5.35], [-3.077, 5.323, -5.328], [-1.547, 7.998, -5.332], [-1.534, 2.67, -5.364], [0.011, 5.325, -5.346], [0.006, 0.001, -5.366], [1.537, 2.658, -5.368], [1.535, 0.891, -4.724], [-4.616, 6.222, -4.719], [-3.082, 8.887, -4.719], [-3.071, 3.548, -4.717], [-1.533, 6.215, -4.719], [3.077, 3.553, -4.741], [0.004, 3.55, -4.728], [1.538, 0.888, -2.831], [-4.615, 6.217, -2.831], [-3.077, 8.882, -2.831], [-3.077, 3.553, -2.831], [-1.538, 6.217, -2.831], [3.077, 3.553, -2.831], [0.0, 3.553, -2.831], [0.0, 1.776, -2.204], [-6.153, 7.105, -2.204], [-4.615, 9.77, -2.204], [0.0, 7.105, -2.204], [-3.077, 7.105, -2.204], [1.538, 4.441, -2.204], [-1.538, 4.441, -2.204], [0.0, 1.776, -0.317], [-6.153, 7.105, -0.317], [-4.615, 9.77, -0.317], [0.0, 7.105, -0.317], [-3.077, 7.105, -0.317], [1.538, 4.441, -0.317], [-1.538, 4.441, -0.317], [-4.615, 7.993, 0.307], [-3.077, 5.329, 0.307], [-1.538, 7.993, 0.307], [-1.538, 2.664, 0.307], [0.0, 5.329, 0.307], [0.0, 0.0, 0.307], [1.538, 2.664, 0.307], [-4.615, 7.993, 2.2], [-3.077, 5.329, 2.2], [-1.538, 7.993, 2.2], [-1.538, 2.664, 2.2], [0.0, 5.329, 2.2], [0.0, 0.0, 2.2], [1.538, 2.664, 2.2], [0.0, 1.776, 2.831], [-6.153, 7.105, 2.831], [-4.615, 9.77, 2.831], [0.0, 7.105, 2.831], [-3.077, 7.105, 2.831], [1.538, 4.441, 2.831], [-1.538, 4.441, 2.831], [0.0, 1.78, 4.726], [-6.16, 7.109, 4.718], [-4.616, 9.77, 4.73], [0.003, 7.098, 4.717], [-3.069, 7.11, 4.722], [1.543, 4.445, 4.725], [-1.539, 4.444, 4.725], [1.534, 0.887, 5.354], [-4.615, 6.218, 5.307], [-3.079, 8.886, 5.357], [-3.076, 3.552, 5.357], [-1.534, 6.218, 5.349], [3.081, 3.553, 5.354], [0.004, 3.564, 5.338], [-4.613, 6.213, 7.167], [0.006, 3.603, 7.227], [3.109, 3.543, 7.256], [-6.186, 8.862, 7.256], [-1.511, 6.209, 7.255], [-3.076, 8.907, 7.265], [-3.098, 3.548, 7.267], [1.535, 2.672, 7.816], [-1.526, 8.007, 7.82], [-1.514, 2.678, 7.826], [-3.08, 5.348, 7.821], [-4.625, 7.97, 7.824], [0.001, 5.338, 7.94], [-3.081, 10.654, 7.944], [1.402, 2.706, 9.656], [-1.331, 2.716, 9.67], [-1.294, 7.933, 9.682], [-3.344, 5.339, 9.678], [-4.597, 7.835, 9.679], [-3.116, 10.592, 10.304], [-0.046, 5.515, 10.333], [-5.233, 9.377, 11.197], [-2.381, 4.001, 11.2], [2.282, 4.11, 11.193], [-5.789, 6.766, 11.417], [-2.993, 7.235, 11.688], [0.144, 2.713, 11.946], [0.929, 5.307, 13.043], [-3.159, 9.443, 13.08], [-5.691, 8.374, 13.574], [-1.732, 4.639, 13.58], [-0.511, 7.812, 13.718], [2.973, 3.57, 13.762], [-3.097, 6.892, 14.207], [0.503, 2.85, 14.335], [-1.558, 3.089, 15.722], [-5.22, 7.1, 15.756], [-3.254, 8.937, 15.722], [0.502, 5.016, 15.744], [-3.158, 5.42, 16.365], [0.571, 1.338, 16.336], [2.561, 3.226, 16.31], [-1.135, 7.229, 16.263], [0.556, 3.468, 17.941], [-3.128, 7.482, 18.028], [-5.766, 6.63, 18.197], [-2.009, 2.56, 18.215], [-0.916, 5.815, 18.644], [2.975, 1.871, 18.547], [0.358, 0.97, 18.868], [-3.506, 4.924, 18.854]]}}, {"contact_face": "(001)", "contact_strains_percent": [5.2, -4.9], "area_angstrom2": 65.6, "formula": "C59Ni29Si64Zr28", "electron_barrier_eV": 1.56, "hole_barrier_eV": 1.34, "interface_energy_J_per_m2": 1.46, "rough_electron_barrier_at_the_opposite_face_eV": 0.83, "k_mesh": [6, 2, 1], "largest_force_eV_per_angstrom": 0.116, "relaxation_settled": true, "thickest_mixed_layer_angstrom": 1.6, "contact_atoms": 57, "contact_atoms_over_3.6_angstrom_from_the_semiconductors": 31, "structure_from_the_learned_potential": {"lattice_angstrom": [[4.615, 2.664, 0.0], [-6.153, 10.658, 0.0], [-3.327, 1.699, 34.096]], "species": ["Ni", "Zr", "Ni", "Ni", "Zr", "Ni", "Zr", "Zr", "C", "Zr", "Zr", "Ni", "Zr", "Zr", "Ni", "Ni", "C", "C", "Ni", "Si", "Si", "Si", "Si", "Si", "Si", "Si", "Si", "C", "C", "C", "C", "C", "C", "C", "C", "Si", "Si", "Si", "Si", "Si", "Si", "Si", "Si", "C", "C", "C", "C", "C", "C", "C", "C", "Si", "Si", "Si", "Si", "Si", "Si", "Si", "Si", "C", "C", "C", "C", "C", "C", "C", "C", "Si", "Si", "Si", "Si", "Si", "Si", "Si", "Si", "C", "C", "C", "C", "C", "C", "C", "C", "Si", "Si", "Si", "Si", "Si", "Si", "Si", "Si", "C", "C", "C", "C", "C", "C", "C", "C", "Si", "Si", "Si", "Si", "Si", "Si", "Si", "Si", "C", "C", "C", "C", "C", "C", "C", "C", "Si", "Si", "Si", "Si", "Si", "Si", "Si", "Si", "C", "C", "C", "C", "C", "C", "C", "C", "Si", "Si", "Si", "Si", "Ni", "Si", "Si", "Si", "Si", "Ni", "Ni", "Ni", "Ni", "Zr", "Zr", "Zr", "Zr", "Ni", "Ni", "Ni", "Zr", "Zr", "Ni", "Zr", "Zr", "Zr", "Zr", "Zr", "Zr", "Ni", "Ni", "Ni", "Ni", "Ni", "Ni", "Ni", "Ni", "Zr", "Zr", "Zr", "Zr", "Zr", "Zr", "Zr", "Zr", "Ni", "Ni", "Ni", "Ni"], "cartesian_positions_angstrom": [[1.953, 1.508, -12.406], [-4.259, 9.396, -12.488], [1.245, 8.113, -12.246], [-0.322, 3.159, -12.218], [-1.378, 7.421, -12.201], [-1.38, 10.03, -12.201], [1.357, 5.325, -12.119], [3.917, 3.244, -12.16], [-4.911, 10.986, -11.02], [-1.417, 4.682, -10.474], [-3.935, 7.23, -10.288], [0.259, 7.081, -10.155], [1.307, 2.663, -10.08], [-2.895, 10.858, -10.081], [3.194, 4.64, -10.005], [-1.605, 8.671, -9.821], [1.574, 5.745, -9.828], [-1.65, 6.727, -9.758], [-6.009, 10.678, -9.469], [1.497, 6.132, -7.934], [-2.976, 8.883, -7.902], [3.107, 3.606, -7.918], [-1.595, 6.272, -7.885], [-0.124, 3.57, -7.893], [1.57, 0.919, -7.849], [-0.07, 8.806, -7.868], [-1.435, 11.59, -7.891], [1.523, 2.716, -7.33], [-3.021, 10.692, -7.305], [1.518, 7.944, -7.295], [-4.547, 7.983, -7.303], [0.027, 0.032, -7.238], [-0.068, 5.34, -7.258], [3.03, 5.322, -7.181], [-1.553, 7.979, -7.118], [-4.586, 7.986, -5.367], [-3.057, 10.668, -5.367], [-3.081, 5.312, -5.369], [-1.536, 7.986, -5.283], [-1.553, 2.664, -5.323], [-0.022, 5.329, -5.356], [0.009, 0.009, -5.349], [1.532, 2.686, -5.38], [-1.52, 11.548, -4.745], [1.55, 0.902, -4.749], [0.012, 8.884, -4.718], [-3.076, 8.898, -4.719], [1.52, 6.211, -4.719], [-1.552, 6.203, -4.708], [3.076, 3.543, -4.727], [-0.002, 3.551, -4.727], [-1.538, 11.546, -2.831], [1.538, 0.888, -2.831], [0.0, 8.882, -2.831], [-3.077, 8.882, -2.831], [1.538, 6.217, -2.831], [-1.538, 6.217, -2.831], [3.077, 3.553, -2.831], [0.0, 3.553, -2.831], [-3.077, 12.434, -2.204], [0.0, 1.776, -2.204], [-1.538, 9.77, -2.204], [-4.615, 9.77, -2.204], [0.0, 7.105, -2.204], [-3.077, 7.105, -2.204], [1.538, 4.441, -2.204], [-1.538, 4.441, -2.204], [-3.077, 12.434, -0.317], [0.0, 1.776, -0.317], [-1.538, 9.77, -0.317], [-4.615, 9.77, -0.317], [0.0, 7.105, -0.317], [-3.077, 7.105, -0.317], [1.538, 4.441, -0.317], [-1.538, 4.441, -0.317], [-4.615, 7.993, 0.307], [-3.077, 10.658, 0.307], [-3.077, 5.329, 0.307], [-1.538, 7.993, 0.307], [-1.538, 2.664, 0.307], [0.0, 5.329, 0.307], [0.0, 0.0, 0.307], [1.538, 2.664, 0.307], [-4.615, 7.993, 2.2], [-3.077, 10.658, 2.2], [-3.077, 5.329, 2.2], [-1.538, 7.993, 2.2], [-1.538, 2.664, 2.2], [0.0, 5.329, 2.2], [0.0, 0.0, 2.2], [1.538, 2.664, 2.2], [-3.077, 12.434, 2.831], [0.0, 1.776, 2.831], [-1.538, 9.77, 2.831], [-4.615, 9.77, 2.831], [0.0, 7.105, 2.831], [-3.077, 7.105, 2.831], [1.538, 4.441, 2.831], [-1.538, 4.441, 2.831], [-3.074, 12.431, 4.705], [0.009, 1.775, 4.709], [-1.539, 9.766, 4.717], [-4.61, 9.764, 4.713], [-0.013, 7.107, 4.741], [-3.07, 7.092, 4.729], [1.532, 4.447, 4.71], [-1.544, 4.441, 4.74], [-1.54, 11.55, 5.34], [1.548, 0.886, 5.342], [-0.001, 8.894, 5.351], [-3.08, 8.871, 5.328], [1.525, 6.211, 5.373], [-1.536, 6.201, 5.408], [3.075, 3.556, 5.303], [0.008, 3.547, 5.352], [3.077, 3.562, 7.16], [-3.058, 8.849, 7.214], [0.021, 3.528, 7.236], [-1.543, 11.561, 7.223], [-4.59, 11.536, 7.23], [1.515, 6.208, 7.27], [-0.045, 8.896, 7.254], [-1.542, 6.215, 7.356], [-1.54, 2.659, 7.812], [-0.005, 0.038, 7.796], [-1.544, 7.998, 7.846], [-3.068, 10.624, 7.819], [1.583, 2.652, 7.849], [1.489, 7.984, 7.88], [-4.627, 8.047, 7.882], [0.016, 5.259, 7.967], [4.371, 2.952, 9.639], [-2.861, 10.235, 9.655], [-1.381, 2.562, 9.676], [1.036, 7.944, 9.718], [-1.205, 8.591, 9.745], [1.957, 2.665, 9.731], [-0.235, 10.9, 9.799], [0.08, 4.886, 9.856], [-2.147, 6.942, 10.867], [-4.92, 10.252, 11.109], [1.83, 4.414, 11.293], [-0.004, 6.495, 11.385], [-3.111, 8.805, 11.495], [-2.688, 11.865, 11.655], [-2.003, 4.415, 11.724], [0.265, 2.111, 11.775], [-0.155, 9.227, 11.996], [-2.099, 10.011, 13.622], [1.553, 1.019, 13.723], [0.811, 7.552, 13.68], [-2.0, 7.148, 13.672], [0.579, 4.999, 13.693], [-1.404, 2.991, 13.722], [-4.661, 9.199, 13.723], [3.22, 3.071, 14.011], [-2.925, 11.138, 15.852], [-0.243, 9.194, 15.59], [0.423, 2.439, 15.758], [-2.229, 4.525, 15.746], [-5.636, 10.442, 15.802], [-2.976, 8.546, 15.697], [2.197, 4.536, 15.78], [-0.331, 6.506, 15.71], [1.477, 1.059, 17.802], [-1.896, 9.683, 17.806], [-1.272, 3.077, 17.744], [0.622, 7.875, 17.744], [3.305, 3.089, 17.798], [-4.695, 9.028, 17.829], [0.587, 5.123, 17.753], [-2.009, 7.137, 17.745], [-2.947, 11.106, 19.796], [-0.261, 9.132, 19.984], [0.414, 2.464, 19.784], [-2.214, 4.557, 19.706], [-5.67, 10.457, 19.814], [-2.971, 8.436, 19.87], [2.212, 4.562, 19.729], [-0.292, 6.529, 19.818]]}, "structure_relaxed_in_r2scan": {"lattice_angstrom": [[4.615, 2.664, 0.0], [-6.153, 10.658, 0.0], [-3.347, 1.737, 34.103]], "species": ["Ni", "Zr", "Ni", "Ni", "Zr", "Ni", "Zr", "Zr", "C", "Zr", "Zr", "Ni", "Zr", "Zr", "Ni", "Ni", "C", "C", "Ni", "Si", "Si", "Si", "Si", "Si", "Si", "Si", "Si", "C", "C", "C", "C", "C", "C", "C", "C", "Si", "Si", "Si", "Si", "Si", "Si", "Si", "Si", "C", "C", "C", "C", "C", "C", "C", "C", "Si", "Si", "Si", "Si", "Si", "Si", "Si", "Si", "C", "C", "C", "C", "C", "C", "C", "C", "Si", "Si", "Si", "Si", "Si", "Si", "Si", "Si", "C", "C", "C", "C", "C", "C", "C", "C", "Si", "Si", "Si", "Si", "Si", "Si", "Si", "Si", "C", "C", "C", "C", "C", "C", "C", "C", "Si", "Si", "Si", "Si", "Si", "Si", "Si", "Si", "C", "C", "C", "C", "C", "C", "C", "C", "Si", "Si", "Si", "Si", "Si", "Si", "Si", "Si", "C", "C", "C", "C", "C", "C", "C", "C", "Si", "Si", "Si", "Si", "Ni", "Si", "Si", "Si", "Si", "Ni", "Ni", "Ni", "Ni", "Zr", "Zr", "Zr", "Zr", "Ni", "Ni", "Ni", "Zr", "Zr", "Ni", "Zr", "Zr", "Zr", "Zr", "Zr", "Zr", "Ni", "Ni", "Ni", "Ni", "Ni", "Ni", "Ni", "Ni", "Zr", "Zr", "Zr", "Zr", "Zr", "Zr", "Zr", "Zr", "Ni", "Ni", "Ni", "Ni"], "cartesian_positions_angstrom": [[1.97, 1.544, -12.402], [-4.2, 9.346, -12.499], [1.229, 8.081, -12.292], [-0.378, 3.17, -12.252], [-1.364, 7.358, -12.228], [-1.332, 9.978, -12.228], [1.352, 5.287, -12.12], [3.952, 3.241, -12.199], [-4.877, 10.915, -11.086], [-1.443, 4.651, -10.446], [-3.963, 7.146, -10.321], [0.209, 7.066, -10.167], [1.25, 2.633, -10.078], [-2.867, 10.889, -10.113], [3.121, 4.552, -10.054], [-1.727, 8.656, -9.915], [1.55, 5.744, -9.811], [-1.681, 6.696, -9.764], [-5.983, 10.703, -9.469], [1.495, 6.138, -7.924], [-2.979, 8.885, -7.906], [3.097, 3.625, -7.927], [-1.592, 6.281, -7.881], [-0.129, 3.585, -7.893], [1.583, 0.924, -7.853], [-0.073, 8.813, -7.879], [-1.428, 11.587, -7.905], [1.52, 2.72, -7.33], [-3.018, 10.686, -7.3], [1.519, 7.956, -7.289], [-4.547, 7.988, -7.287], [0.024, 0.037, -7.247], [-0.065, 5.348, -7.243], [3.028, 5.335, -7.174], [-1.549, 7.985, -7.122], [-4.584, 7.991, -5.365], [-3.056, 10.667, -5.37], [-3.081, 5.314, -5.366], [-1.535, 7.991, -5.29], [-1.554, 2.668, -5.325], [-0.021, 5.336, -5.351], [0.008, 0.012, -5.353], [1.53, 2.69, -5.382], [-1.522, 11.552, -4.744], [1.55, 0.904, -4.75], [0.011, 8.887, -4.714], [-3.073, 8.9, -4.713], [1.523, 6.215, -4.709], [-1.552, 6.208, -4.703], [3.077, 3.546, -4.725], [-0.004, 3.556, -4.721], [-1.538, 11.546, -2.831], [1.538, 0.888, -2.831], [0.0, 8.882, -2.831], [-3.077, 8.882, -2.831], [1.538, 6.217, -2.831], [-1.538, 6.217, -2.831], [3.077, 3.553, -2.831], [0.0, 3.553, -2.831], [-3.077, 12.434, -2.204], [0.0, 1.776, -2.204], [-1.538, 9.77, -2.204], [-4.615, 9.77, -2.204], [0.0, 7.105, -2.204], [-3.077, 7.105, -2.204], [1.538, 4.441, -2.204], [-1.538, 4.441, -2.204], [-3.077, 12.434, -0.317], [0.0, 1.776, -0.317], [-1.538, 9.77, -0.317], [-4.615, 9.77, -0.317], [0.0, 7.105, -0.317], [-3.077, 7.105, -0.317], [1.538, 4.441, -0.317], [-1.538, 4.441, -0.317], [-4.615, 7.993, 0.307], [-3.077, 10.658, 0.307], [-3.077, 5.329, 0.307], [-1.538, 7.993, 0.307], [-1.538, 2.664, 0.307], [0.0, 5.329, 0.307], [0.0, 0.0, 0.307], [1.538, 2.664, 0.307], [-4.615, 7.993, 2.2], [-3.077, 10.658, 2.2], [-3.077, 5.329, 2.2], [-1.538, 7.993, 2.2], [-1.538, 2.664, 2.2], [0.0, 5.329, 2.2], [0.0, 0.0, 2.2], [1.538, 2.664, 2.2], [-3.077, 12.434, 2.831], [0.0, 1.776, 2.831], [-1.538, 9.77, 2.831], [-4.615, 9.77, 2.831], [0.0, 7.105, 2.831], [-3.077, 7.105, 2.831], [1.538, 4.441, 2.831], [-1.538, 4.441, 2.831], [-3.073, 12.43, 4.71], [0.015, 1.775, 4.711], [-1.535, 9.768, 4.722], [-4.609, 9.762, 4.719], [-0.009, 7.106, 4.745], [-3.065, 7.096, 4.733], [1.535, 4.448, 4.712], [-1.542, 4.441, 4.741], [-1.539, 11.55, 5.344], [1.551, 0.884, 5.34], [0.006, 8.896, 5.344], [-3.076, 8.874, 5.327], [1.528, 6.211, 5.373], [-1.532, 6.197, 5.4], [3.079, 3.559, 5.295], [0.01, 3.548, 5.342], [3.087, 3.559, 7.152], [-3.05, 8.852, 7.221], [0.032, 3.528, 7.227], [-1.536, 11.559, 7.235], [-4.582, 11.534, 7.233], [1.526, 6.21, 7.277], [-0.036, 8.891, 7.25], [-1.539, 6.216, 7.349], [-1.523, 2.656, 7.811], [0.0, 0.04, 7.798], [-1.532, 7.995, 7.828], [-3.062, 10.62, 7.835], [1.593, 2.656, 7.836], [1.493, 7.986, 7.894], [-4.616, 8.043, 7.883], [0.024, 5.26, 7.959], [4.359, 2.949, 9.633], [-2.835, 10.272, 9.679], [-1.392, 2.539, 9.669], [1.012, 7.969, 9.725], [-1.22, 8.551, 9.747], [1.937, 2.703, 9.708], [-0.191, 10.826, 9.796], [0.058, 4.9, 9.844], [-2.176, 6.94, 10.914], [-4.971, 10.183, 11.113], [1.792, 4.45, 11.296], [-0.014, 6.511, 11.378], [-3.108, 8.823, 11.49], [-2.753, 11.937, 11.619], [-1.996, 4.406, 11.695], [0.271, 2.072, 11.737], [-0.188, 9.213, 12.022], [-2.127, 10.027, 13.642], [1.507, 1.042, 13.762], [0.841, 7.558, 13.679], [-2.009, 7.156, 13.697], [0.578, 4.992, 13.686], [-1.407, 3.027, 13.745], [-4.668, 9.202, 13.723], [3.237, 3.076, 13.99], [-2.916, 11.163, 15.861], [-0.262, 9.199, 15.582], [0.425, 2.445, 15.766], [-2.227, 4.525, 15.779], [-5.617, 10.453, 15.81], [-3.006, 8.58, 15.694], [2.194, 4.528, 15.78], [-0.309, 6.496, 15.7], [1.448, 1.087, 17.806], [-1.863, 9.656, 17.791], [-1.258, 3.047, 17.761], [0.595, 7.874, 17.735], [3.302, 3.078, 17.8], [-4.68, 9.025, 17.817], [0.584, 5.115, 17.76], [-2.02, 7.112, 17.732], [-2.953, 11.113, 19.759], [-0.279, 9.132, 19.974], [0.407, 2.473, 19.815], [-2.226, 4.57, 19.685], [-5.652, 10.435, 19.79], [-2.984, 8.444, 19.853], [2.216, 4.546, 19.735], [-0.318, 6.524, 19.807]]}}], "notes_on_the_results": {"notes": ["in 2 of its 4 cells the two crystals have mixed, so the interface isn't abrupt: the barrier there is that of the mixed layer found, and not of the contact's own crystal and face, and the interface energy includes the heat of that reaction, as far as this thin cell and short search let it go", "the search could add or remove atoms at the chemical potentials given, as if from a reservoir, and the interface energy includes what that gained; had the two crystals been their only source, with pure elements left over, the same cells would give 1.53 J/m², or less if those elements reacted in turn"]}, "run_times": ["structure search with the learned potential PET-MAD, 8 runs (165 to 200 atoms): 600 to 1,065 s each on 16 vCPUs (AMD EPYC, Intel Xeon).", "r²SCAN relaxation in our DFT code, 4 runs (165 to 186 atoms): 112 to 601 s each on 16 vCPUs (AMD EPYC, Intel Xeon).", "r²SCAN single point in our DFT code (186 atoms): 1,188 s on 16 vCPUs (Intel Xeon).", "r²SCAN single point in our DFT code, 3 runs (165 to 180 atoms): 147 to 242 s each on 16 vCPUs (Intel Xeon)."]}